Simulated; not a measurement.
{"formula": "Ba2Pt6SiP", "space_group": "R-3m", "property": "orbital make-up of the electronic states", "method": {"name": "r²SCAN, with Löwdin's projections of the states", "program": "our DFT code", "known_error": "In our tests on 61 crystals, our DFT code and VASP agreed within 0.05 eV on a centre and 1 point on a share nine times in ten, but another choice of orbitals often changes a share by 10 to 60% of itself, and typically moves a centre by 0.1 eV, or by 0.3 for an early metal's d and 0.7 for a metal's p."}, "notes": ["Our DFT code projects the states on free atoms' orbitals, made orthogonal by Löwdin's method, and our own script averages over energy, so counts and shares are approximate.", "A shell's centre is the mean energy of the middle 80% of its filled states, over all its element's atoms, and its marks are the means around their 10% and 90% points. Its count includes its share of the bonds, so a formally empty shell has one too.", "Energies are from the Fermi level, and states are counted down to −12 eV, or −17 for Ba 5p, Si 3p and P 3p. A shell may have gaps between its marks, so its centre is a mean and needn't be a level. Weight in a distant band can pull a mark far out, and the centre too.", "Densities of states are of both spins, and are converged to about 5%, except beside narrow peaks and in dips. Those at the Fermi level are averaged over about 0.1 eV, so beside a steep edge they take in its tail.", "The rest of the states lies in shells that aren't named, such as most elements' outer s, or in no orbital, as between the atoms. Most metals' empty p shells aren't projected on, so their neighbours' counts and shares take in part of that weight.", "The empty d shell of Ba is projected on for the shares, and not for the counts.", "The d shell of Ba is wide enough to take in part of the neighbours' states, so its weight at the Fermi level can be too high.", "These states are calculated without spin–orbit coupling, which would split Ba 5p and Pt 5d."], "values": {"filled_shells": {"Ba 5p": {"electrons_per_atom": 6.0, "centre_eV": -13.44, "lower_mark_eV": -13.8, "upper_mark_eV": -12.4}, "Pt 5d": {"electrons_per_atom": 9.1, "centre_eV": -3.39, "lower_mark_eV": -5.6, "upper_mark_eV": -1.6}, "Si 3p": {"electrons_per_atom": 3.0, "centre_eV": -4.36, "lower_mark_eV": -7.4, "upper_mark_eV": -1.3}, "P 3p": {"electrons_per_atom": 3.8, "centre_eV": -5.36, "lower_mark_eV": -7.9, "upper_mark_eV": -1.3}}, "states_at_the_fermi_level_per_eV_per_atom": 0.37, "mean_states_per_eV_per_atom_in_ranges_from_the_fermi_level": {"−1.5 to 0 eV": 0.35, "−0.3 to 0 eV": 0.28, "0 to 0.3 eV": 0.38, "0 to 1.5 eV": 0.4}, "shares_at_the_fermi_level_percent": {"Pt 5d": 42, "Ba 5d": 15, "Si 3p": 11, "P 3p": 4, "the rest": 29}, "states_at_the_fermi_level_per_eV_per_atom_of_its_element": {"Ba 5d": 0.29, "Pt 5d": 0.26, "Si 3p": 0.4, "P 3p": 0.14}}, "structure": {"cell": {"a": 6.562, "c": 16.505}, "sites": [["Ba", "6c", 0, 0, 0.2901], ["Pt", "18h", 0.1387, 0.8613, 0.1139], ["Si", "3a", 0, 0, 0], ["P", "3b", 0, 0, 0.5]], "relaxed_in": "r²SCAN", "starting_structure": "a calculated one from the Alexandria database"}, "ground_state": {"method": "r²SCAN", "program": "our DFT code", "energy_above_hull_meV_per_atom": 15, "magnetic_order": "none"}, "notes_on_the_results": {"notes": ["Within 1.5 eV of the Fermi level the density of states, per eV and atom and averaged over about 0.1 eV, is highest (0.77) at the lower end of that range. Within 1.5 eV of the Fermi level it is lowest (0.20) at −0.90 eV."]}, "run_times": {"this_property": ["Our DFT code, r²SCAN single point with density of states, 2 runs (10 atoms, 7×7×7 k-mesh, 12×12×12 k-mesh for the density of states): 23 to 28 s each on 16 vCPUs (AMD EPYC).", "Of these, the runs added for the analysis of the shells (methods run: r²SCAN) used 7.5 vCPU-minutes.", "Of these, the runs added for the analysis of the Fermi level (methods run: r²SCAN) used 6.1 vCPU-minutes.", "A calculation may also rest on runs that weren't added for it."]}}